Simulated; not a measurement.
{"formula": "CuAlS2", "space_group": "I-42d", "property": "the band gap in LAK, TASK, mTASK or HLE17, semilocal stand-ins for a hybrid", "method": {"name": "a meta-GGA made for gaps, starting from the crystal as relaxed in r²SCAN", "program": "VASP 6.6.1", "settings": {"functional": "LAK"}, "run_in": "LAK", "in_general": "Each meta-GGA is self-consistent on the ground state's structure and magnetic order, without spin–orbit coupling. In our tests against measured gaps, mean errors for s–p semiconductors and wide-gap insulators were: TASK +0.1 and −0.5 eV, mTASK +0.4 and +0.5, LAK −0.2 and −2.4, HLE17 −0.3 and −1.7, and r²SCAN −0.6 and −2.5. All were low for oxides with empty d shells, and TASK averaged −0.7 in oxides and fluorides. VASP gives the levels, and our own scripts find the band edges. Any check in GPAW calls Libxc through a wrapper of our own for LAK and HLE17, and makes some of its PAW files afresh."}, "values": {"band_gap_in_LAK_in_eV": 2.55, "excess_of_the_least_direct_gap_over_the_band_gap_in_LAK_in_eV": 0}, "structure": {"cell": {"a": 5.294, "c": 10.478}, "sites": [["Cu", "4a", 0, 0, 0], ["Al", "4b", 0, 0, 0.5], ["S", "8d", 0.2568, 0.25, 0.125]], "relaxed_in": "r²SCAN", "starting_structure": "a measured one from the Crystallography Open Database"}, "notes_on_the_results": {"notes": ["Band gap in LAK, by VASP, on the structure that r²SCAN gave: 2.55 eV, direct, at Γ.", "Band gap in r²SCAN itself, by our DFT code in the ground state: 2.28 eV, direct, at Γ."]}, "run_times": {"this_calculation": ["VASP, LAK ground state and band-edge search (8 atoms, 75 k-points): 88 s on 16 vCPUs (Intel Xeon)."]}}